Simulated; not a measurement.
{"formula": "K2CaHgF6", "space_group": "P2_1/c", "property": "effective masses", "method": {"name": "r²SCAN without spin–orbit coupling or phonons, as the bare bands' conductivity masses, averaged over each edge's carriers at 300 K", "program": "The DFT code and BoltzTraP2 26.3.1", "known_error": "We have no test on bands as narrow as its holes', whose masses depend strongly on the functional, and whose real carriers often hop as small polarons, while in our tests the electrons' masses of 12 semiconductors were 8% off HSE06's."}, "notes": ["A carrier's mass is the harmonic mean over directions.", "The distance to the next band is the least at one k-point, among the states within 0.1 eV of the edge.", "Spin–orbit coupling on its heavy atoms can change the masses markedly.", "Coordinates of k are in the reciprocal axes of the conventional cell.", "The remaining notes are on the crystal's structure and ground state.", "The gap of a halide in r²SCAN is typically 25 to 35% too narrow, by our tests.", "With spin–orbit coupling a gap in r²SCAN is usually too narrow, so it needn't be nearer the real one than the gap without."], "values": {"electron_mass_mₑ": 0.82, "electron_density_of_states_mass_mₑ": 0.79, "effective_density_of_conduction_states_at_300_K_per_cm3": 1.8e+19, "conduction_bottom_at": "Γ", "distance_to_the_next_conduction_band_eV": 0.56, "hole_mass_mₑ": 4.0, "hole_masses_by_direction_mₑ": {"normal to the ab plane": 3.3, "along b": 4.3, "along a": 4.6}, "hole_density_of_states_mass_mₑ": 14, "effective_density_of_valence_states_at_300_K_per_cm3": 1.3e+21, "valence_top_at": "zone-boundary point k = (0.5, 0, 0)", "distance_to_the_next_valence_band_eV": 0.0}, "structure": {"cell": {"a": 6.139, "b": 6.306, "c": 10.649, "beta": 125.02}, "sites": [["K", "4e", 0.2647, 0.0491, 0.7504], ["Ca", "2a", 0, 0, 0], ["Hg", "2d", 0.5, 0, 0.5], ["F", "4e", 0.1533, 0.0354, 0.2466], ["F", "4e", 0.2525, 0.7123, 0.0513], ["F", "4e", 0.3389, 0.2034, 0.048]], "relaxed_in": "r²SCAN", "starting_structure": "a calculated one from the Alexandria database"}, "ground_state": {"method": "r²SCAN", "program": "dft", "energy_above_hull_meV_per_atom": 18, "magnetic_order": "none"}, "run_times": {"this_property": ["r²SCAN single point with band energies, 5 runs (20 atoms, 36 k-points): from 5 s (bands at 48 k-points) to 37 s (bands at 320 k-points) on 16 vCPUs, summing to 1.8 min.", "BoltzTraP2, band interpolation and Boltzmann transport (20 atoms, 6 bands, 555 irreducible k-points): 4 s on 4 vCPUs (Intel Xeon).", "Together these used 29 vCPU-minutes."]}}